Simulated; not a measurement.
{"formula": "Mg3Al2Si3O12", "space_group": "Ia-3d", "property": "a first look at the phonon spectrum and its stability", "method": {"name": "harmonic phonons in a learned potential, starting from the crystal as relaxed in r²SCAN", "program": "the learned potential PET-OMat", "settings": {"potential": "PET-OMat"}, "run_in": "PET-OMat", "by_quantity": ["standard entropy: PET-OMat, harmonic, on a structure that the potential relaxed and DFT didn't, at 298 K", "heat capacity: PET-OMat, harmonic, at constant volume, on a structure that the potential relaxed and DFT didn't, at 298 K", "highest phonon at Γ without LO–TO splitting: PET-OMat, harmonic, on a structure that the potential relaxed and DFT didn't"], "in_general": "The potential, and not DFT, relaxes the crystal. Force constants come from moving each atom in a supercell. A potential has no electric fields or spins, so the LO–TO splitting is missing. In PET-MAD, 14 of 217 non-magnetic crystals known at room temperature have imaginary modes, and nine in ten of the stable ones' entropies lie within 8% of measured ones (CRC Handbook; Robie and Hemingway, 1995). The potential gives the forces, and no DFT is run. Our own scripts relax the crystal, and find the force constants and frequencies at the calculated wavevectors. phonopy interpolates, and the scripts sum over its modes."}, "notes": ["Dispersion: the lowest and highest modes' frequencies in cm⁻¹ along three lines from Γ, in the reciprocal axes of the conventional cell, up to the wave that doubles the primitive cell. A point with * is interpolated."], "values": {"has_no_imaginary_phonon_by_a_learned_potential": true, "lowest_optical_phonon_at_Γ_(negative_if_imaginary)_by_a_learned_potential_in_cm⁻¹": 113, "highest_phonon_at_Γ_without_the_LO_shift_by_a_learned_potential_in_cm⁻¹": 1024, "lowest_phonon_among_the_waves_that_double_the_cell_(negative_if_imaginary)_by_a_learned_potential_in_cm⁻¹": 111, "most_imaginary_phonon_(negative_or_0_if_there_is_none)_by_a_learned_potential_in_cm⁻¹": 0, "top_of_the_phonon_spectrum_by_a_learned_potential_in_cm⁻¹": 1024, "mean_phonon_frequency_by_a_learned_potential_in_cm⁻¹": 461, "ratio_of_the_lowest_phonon_gap's_upper_edge_to_its_lower_(1_if_there_is_no_gap)_by_a_learned_potential": 1.21, "zero-point_energy_by_a_learned_potential_in_meV_per_atom": 85.8, "vibrational_entropy_at_298_K_by_a_learned_potential_in_J/(K·mol_of_atoms)": 14.3, "harmonic_heat_capacity_at_298_K_by_a_learned_potential_in_J/(K·mol_of_atoms)": 16.8}, "structure": {"cell": {"a": 11.449}, "sites": [["Mg", "24c", 0.125, 0, 0.25], ["Al", "16a", 0, 0, 0], ["Si", "24d", 0.375, 0, 0.25], ["O", "96h", 0.033, 0.5506, 0.3467]], "relaxed_in": "r²SCAN", "starting_structure": "a measured one from the Crystallography Open Database"}, "notes_on_the_results": {"notes": ["Harmonic phonons in the learned potential PET-OMat, which learned PBE, from moving each atom in a supercell at least 11 Å across. The potential itself relaxed the crystal, to 9.66 Å³ per atom, and every value here is for that structure, which DFT didn't relax. The potential has no electric fields, so a polar insulator's LO–TO splitting is missing, and the top of its spectrum may be too low.", "Stability: no mode is imaginary at the wavevectors that were calculated, and the interpolation finds none between them, though it can miss a weak instability to a uniform strain.", "At Γ the optical modes are at 113 (×3), 121 (×3), 124 (×3), 134 (×3), 137, 152 (×3), 162 (×3), 170 (×3), 180 (×3), 191 (×3), 200 (×3), 201 (×3), 201 (×2), 202 (×2), 208 (×3), 214 (×3), 226, 248 (×3), 255 (×3), 256 (×3), 267 (×3), 277 (×3), 277 (×3), 287 (×2), 296, 298 (×2), 299, 299, 306 (×3), 313 (×3), 322 (×3), 322 (×3), 327 (×2), 329 (×3), 330 (×3), 332 (×3), 333 (×2), 337 (×3), 344, 358, 359 (×2), 361 (×2), 362 (×3), 364 (×3), 367 (×3), 375, 384 (×3), 399 (×3), 410 (×2), 428, 432 (×3), 433 (×3), 441, 455 (×3), 455 (×3), 468 (×3), 479 (×3), 480 (×2), 481 (×3), 490 (×3), 491, 497 (×2), 504 (×3), 513 (×3), 531 (×2), 538, 549 (×3), 554 (×3), 557, 570 (×3), 599 (×2), 604 (×3), 615 (×3), 617 (×3), 626 (×2), 636 (×3), 678, 821 (×3), 831 (×2), 835 (×3), 839 (×3), 840 (×3), 849 (×3), 868 (×3), 868 (×3), 871 (×2), 872, 877 (×3), 886, 905 (×2), 905 (×2), 915 (×3), 934 (×3), 936 (×3), 990, 1004 and 1024 (×3) cm⁻¹. No mode elsewhere is higher.", "On the zone's boundary, where a wave doubles the cell, the lowest mode at each point is 111 cm⁻¹ at H. The softest has 86% of its kinetic energy on Mg. Mg moves furthest.", "Branches, with each element's share of their kinetic energy: 192 from 0 to 678 cm⁻¹ (58% O, 19% Mg, 12% Al, 11% Si); 48 from 821 to 1024 cm⁻¹ (69% O, 29% Si). The gap between them is 143 cm⁻¹ wide, and the frequency of its upper edge is 1.21 times that of its lower edge.", "The mean frequency is 461 cm⁻¹. By element it is 227 for Mg, 415 for Al, 571 for Si and 500 for O. At 298 K the root-mean-square displacement along one axis is 0.103 Å for Mg, 0.061 Å for Al, 0.057 Å for Si and 0.074 Å for O.", "The zero-point energy is 85.8 meV per atom, and the vibrational free energy, with it, is 68 meV per atom at 298 K, 0 at 600 K and −143 at 1000 K. At 298 K the entropy is 14.3 and the heat capacity at constant volume 16.8 J/(K·mol of atoms), which is 67% of 3R. These leave out anharmonicity, thermal expansion and any part of the electrons or spins.", "Along (ζ, 0, 0), ζ = 0: 0 (×3), 113 (×3), 121 (×3), 124 (×3), 134 (×3), 137, 152 (×3), 162 (×3), 170 (×3), 180 (×3), 191 (×3), 200 (×3), 201 (×3), 201 (×2), 202 (×2), …, 934 (×3), 936 (×3), 990, 1004, 1024 (×3); ζ = 1/2*: 69 (×2), 112 (×2), 113, 116, 117, 117 (×2), 123 (×2), 125, 126, 135 (×2), 141 (×2), 147, 148 (×2), 156, 164, …, 954 (×3), 999, 1013, 1016 (×2), 1018; ζ = 1: 111 (×4), 118 (×2), 123 (×2), 129 (×6), 138 (×6), 148 (×4), 177 (×4), 201 (×6), 208 (×6), 239 (×6), 242 (×6), 247 (×2), 266 (×2), 272 (×6), 273 (×4), …, 882 (×6), 908 (×2), 938 (×6), 972 (×2), 1008 (×6).", "Along (ζ, ζ, 0), ζ = 0: as above; ζ = 1/4*: 49, 60, 80, 105, 113, 114, 115, 120, 121, 122 (×2), 129, 134, 135, 136, 144, …, 999, 1002, 1018, 1020, 1022; ζ = 1/2*: 91 (×2), 100 (×2), 114 (×2), 118 (×2), 118 (×2), 123 (×2), 131 (×2), 138 (×2), 142 (×2), 153 (×2), 160 (×2), 169 (×2), 174 (×2), 176 (×2), 176 (×2), …, 944 (×2), 958 (×2), 979 (×2), 1014 (×2), 1017 (×2).", "Along (ζ, ζ, ζ), ζ = 0: as above; ζ = 1/2*: 109 (×4), 110 (×4), 120 (×4), 136 (×4), 136 (×4), 172 (×4), 172 (×4), 179 (×4), 197 (×4), 218 (×4), 227 (×4), 230 (×4), 248 (×4), 250 (×4), 258 (×4), …, 896 (×4), 912 (×4), 927 (×4), 977 (×4), 1012 (×4); ζ = 1: 111 (×4), 118 (×2), 123 (×2), 129 (×6), 138 (×6), 148 (×4), 177 (×4), 201 (×6), 208 (×6), 239 (×6), 242 (×6), 247 (×2), 266 (×2), 272 (×6), 273 (×4), …, 882 (×6), 908 (×2), 938 (×6), 972 (×2), 1008 (×6)."]}, "run_times": {"this_calculation": ["The learned potential PET-OMat, relaxation, and finite-displacement phonons in a supercell (160 atoms, 480 displacements): 94 s on 16 vCPUs (AMD EPYC).", "phonopy, phonon spectrum and thermal properties from given force constants (80 atoms): 3 s on 4 vCPUs (AMD EPYC).", "phonopy, phonon dispersion from given force constants (80 atoms): 2 s on 4 vCPUs (AMD EPYC).", "Together these used 25 vCPU-minutes."]}}